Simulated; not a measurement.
{"fragment": "CH2OH", "formula": "CH3O", "face": "Pt(111)", "about": "Part of a network of reactions for the thermal atomic layer deposition of Pt on itself. The slab was cut from the crystal at rev-vdW-DF2's lattice (a = 3.954 Å), and is 6.8 Å thick, with its lowest 50% of atoms held. In rev-vdW-DF2's tests of this slab with Cl, CO and an adatom, a finer k-mesh than the energies' moved an energy of adsorption by up to 0.02 eV (1.5%), a wider cell (where the site was the same) by 0.03 eV (1.7%), and more held layers by 0.04 eV (2.7%), where the percentages are of those energies' mean size.", "method": "Plane-wave PAW DFT. rev-vdW-DF2 made the structures and vibrations, from starts that learned potentials proposed, and r²SCAN+rVV10, optB88-vdW and RPBE are single points on those structures. optB88-vdW is close kin to rev-vdW-DF2, so their agreement shows little, and RPBE has no dispersion, so it binds large fragments too weakly. A star marks what is adsorbed. Each fragment is alone in its cell on a clean face, where a film that grows is crowded and rough. Energies are electronic, with no zero-point energy unless they say so. The slab is Pt76, with its lowest 38 atoms held, in a cell of 1.29 nm² by 22.5 Å, with a dipole correction. Its k-mesh is 2×2 shifted for structures and 3×3 shifted for energies, which are extrapolated from a Gaussian smearing of 0.2 eV. Each energy had a search for lower electronic states. rev-vdW-DF2's also tested for a magnet, and the other methods have spin only where it found one. Free molecules and solids were relaxed in rev-vdW-DF2 too, in cells and meshes of their own, and each method has one cutoff for them and the slab. Atoms count as bonded within 1.22 times the sum of their covalent radii plus 0.1 Å, and hollows of different stacking aren't told apart. Wavenumbers are with the slab held still, so by the reduced mass the stretch of a bond to one of its atoms is too low, by up to about half where that atom is much the lighter.", "search": "The learned potential PET-MAD relaxed 40 starts, which were made by docking it at random sites. It then tried 16 changes to the lowest. Another learned potential relaxed 96 more starts. DFT relaxed 3 of the proposed structures.", "known_errors": ["Against 9 binding energies of H, O and small molecules on Ru, Rh and Ir, derived from measurements, the mean absolute error was 0.33 eV (29% of the mean size) in rev-vdW-DF2, 0.49 (43%) in r²SCAN+rVV10, 0.33 (29%) in optB88-vdW and 0.29 (25%) in RPBE. In rev-vdW-DF2, all of them were too strong. RPBE's error is mostly that of NH₃ and two alkanes, which it binds too weakly or not at all. In rev-vdW-DF2, 7 differences between them of over 0.2 eV (0.61 on average) were 25% off, and 100% had the right sign. So rev-vdW-DF2 missed our pass mark (0.2 eV and 25%, with differences under 50% off and 85% right in sign). Trends between faces are barely tested. No measured case had a halogen, a precursor or a large ligand, or was on Mo or a compound.", "A random 75 early fragments were searched again, about three times as hard and from another seed. In rev-vdW-DF2 that found a state over 0.1 eV lower (3% of a mean formation energy) in 6 of them, by at most 0.8 eV. The larger ones among them had had about 50 to 65 starts on PET-MAD, where later ones have 112."], "formation_energy_eV": {"reaction": "CH4(g) + H2O(g) → CH2OH* + 1.5 H2(g)", "rev-vdW-DF2": 0.8, "r²SCAN+rVV10": 0.78, "optB88-vdW": 0.75, "RPBE": 1.5, "range": "0.75 eV, 78% of their mean size (0.05 eV without RPBE)", "signs": "agree"}, "in_rev-vdW-DF2": {"bonded": "C to 1 Pt", "bonds_to_the_slab_Å": {"C1–Pt(s)": [2.09]}, "own_bonds_Å": {"C1–H2": 1.1, "C1–H3": 1.1, "C1–O4": 1.38, "O4–H5": 0.98}, "bader_charge_e": 0.13, "bader_charges_e": {"C1": 0.49, "H2": 0.06, "H3": 0.05, "O4": -1.03, "H5": 0.55}, "work_function_eV": {"clean": 5.95, "with_it": 5.64}, "d_band_centre_of_the_bonded_atoms_when_clean_eV": -2.18, "largest_move_of_a_slab_atom_Å": 0.2, "wavenumbers_cm-1": "54 61 113 233 440 503 757 1005 1090 1165 1333 1417 2932 3038 3533", "structure_Å": "C1 0.00 0.00 2.29; H2 -0.82 0.65 2.61; H3 -0.14 -1.06 2.57; O4 1.19 0.54 2.74; H5 1.92 -0.09 2.57; Pt(s) -0.09 -0.04 0.20"}, "run_times": ["a search for a fragment's poses with the learned potential PET-MAD (81 atoms): 169 s on 16 vCPUs (AMD EPYC).", "relaxations with a learned potential, and not DFT (81 atoms): 13 s on one shared H100.", "rev-vdW-DF2 relaxation of a slab, 4 runs (76 to 81 atoms): 85 to 519 s each on 16 vCPUs (AMD EPYC, Intel Xeon).", "rev-vdW-DF2 single point on a slab, with a search for lower electronic states, 3 runs (76 to 81 atoms): 46 to 799 s each on 16 vCPUs (AMD EPYC, Intel Xeon).", "r²SCAN+rVV10 single point on a slab, with a search for lower electronic states, 2 runs (76 to 81 atoms): 208 to 273 s each on 16 vCPUs (AMD EPYC).", "optB88-vdW single point on a slab, with a search for lower electronic states, 2 runs (76 to 81 atoms): 71 to 96 s each on 16 vCPUs (AMD EPYC, Intel Xeon).", "RPBE single point on a slab, with a search for lower electronic states, 2 runs (76 to 81 atoms): 61 to 78 s each on 16 vCPUs (AMD EPYC).", "rev-vdW-DF2 force constants of an adsorbate by finite differences in the DFT code (81 atoms): 658 s on 16 vCPUs (AMD EPYC)."]}